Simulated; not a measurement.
{"formula": "MnAl2Se3S", "space_group": "P1", "property": "Bader charges", "method": {"name": "r²SCAN, with Bader's analysis of the density", "program": "our DFT code", "known_error": "In our tests on over 100 crystals, our DFT code's and VASP's mean charges of an element differed by 0.01 e in the median, and by about 0.3 e at most, in perchlorates, where our DFT code's match a calculation with all the electrons."}, "notes": ["A Bader charge is not an oxidation state: in a salt it's usually smaller, and in an alloy it also counts how the atoms share the space.", "Our own script averages the atoms' charges, and gives any maximum of the density on a bond between two like atoms of a non-metal or metalloid to those atoms.", "The remaining notes are on the crystal's structure and ground state.", "r²SCAN can choose the wrong magnetic order, or give one to a crystal that really has none."], "caution": "The crystal's structure or ground state is in some doubt; see the notes after the results.", "structure": {"cell": {"a": 5.628, "b": 5.679, "c": 6.631, "alpha": 115.28, "beta": 114.29, "gamma": 90.54}, "sites": [["Mn", "1a", 0, 0, 0], ["Al", "1a", 0.2418, 0.7312, 0.4868], ["Al", "1a", 0.4846, 0.4861, 0.9951], ["Se", "1a", 0.1123, 0.5899, 0.7261], ["Se", "1a", 0.6003, 0.1188, 0.7272], ["Se", "1a", 0.8598, 0.8613, 0.2601], ["S", "1a", 0.3692, 0.389, 0.2463]], "relaxed_in": "r²SCAN", "starting_structure": "a calculated one from the Open Quantum Materials Database"}, "values": {"mean_charges_e": {"Mn": 1.17, "Al": 2.26, "Se": -1.4, "S": -1.5}, "mean_basin_volumes_Å3": {"Mn": 15.1, "Al": 6.0, "Se": 36.7, "S": 33.1}}, "ground_state": {"method": "r²SCAN", "program": "our DFT code", "energy_above_hull_meV_per_atom": 3, "magnetic_order": "antiferromagnetic"}, "notes_on_the_results": {"notes": ["The remaining notes are on the crystal's structure and ground state.", "Without a U, the gap in r²SCAN of a compound with moments on an open d shell can be several times too narrow."]}, "run_times": {"this_property": ["Our DFT code, r²SCAN single point with Bader charges (14 atoms, 140 k-points, spin-polarised): 84 s on 16 vCPUs (AMD EPYC)."]}}